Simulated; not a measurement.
{"material": "amorphous W₅₇B₃₁Nb₁₂", "nominal_atomic_percent": {"B": 31.0, "Nb": 12.0, "W": 57.0}, "how_its_cells_were_made": "The learned potential PET-MAD-S 1.6 cooled 6 melts of about 100 atoms (starting temperature 4500 K) at 120 K/ps, with its pressure corrected to DFT's, to 45% of their starting temperature, and then to 300 K in a few ps. VASP, in r²SCAN at one k-point, without spin, then relaxed each glass's atoms and volume at 0 K. So fast a quench leaves more disorder than a real glass has, and the composition may really crystallise or unmix.", "cell": "Number 3 of 6. One cell's values scatter about the glass's.", "atoms_in_the_cell": {"B": 30, "Nb": 12, "W": 56}, "structure": {"method": "A learned potential's quench, relaxed in r²SCAN by VASP.", "cubic_cell_side_angstrom": 10.957, "positions_angstrom": {"B": [[0.81, 9.45, 9.62], [9.1, 2.45, 5.93], [10.78, 9.23, 0.13], [5.55, 2.44, 2.72], [8.26, 9.98, 3.62], [2.92, 3.21, 5.13], [5.58, 8.67, 9.65], [9.74, 5.87, 3.2], [1.47, 10.73, 6.69], [6.81, 4.73, 5.27], [8.29, 5.17, 2.41], [5.59, 2.04, 10.33], [8.86, 3.49, 0.17], [4.55, 5.79, 2.29], [9.49, 2.8, 8.01], [6.62, 8.07, 6.02], [3.27, 9.78, 1.17], [3.07, 8.1, 0.65], [7.43, 5.14, 8.92], [10.54, 7.97, 6.9], [10.71, 2.65, 4.84], [0.31, 6.59, 2.82], [7.66, 9.36, 1.95], [0.21, 10.63, 3.34], [1.82, 4.42, 7.72], [4.71, 10.24, 3.09], [9.95, 1.29, 8.81], [3.31, 7.38, 6.07], [0.64, 5.21, 10.61], [2.46, 1.67, 2.52]], "Nb": [[7.73, 2.44, 9.58], [7.98, 2.61, 2.03], [2.22, 5.86, 1.53], [10.01, 6.96, 0.77], [3.4, 9.61, 9.85], [1.64, 1.26, 4.85], [4.64, 6.68, 10.58], [5.95, 10.89, 9.21], [7.43, 7.2, 9.95], [4.35, 1.38, 4.56], [6.75, 7.01, 2.03], [1.79, 8.58, 7.51]], "W": [[4.81, 3.86, 0.76], [7.32, 4.98, 0.34], [7.53, 8.96, 8.03], [3.57, 6.06, 7.89], [4.88, 4.01, 5.97], [1.89, 3.11, 0.91], [9.38, 8.17, 3.13], [5.57, 9.32, 0.87], [10.6, 4.2, 6.59], [6.25, 4.49, 3.18], [10.34, 10.13, 7.53], [4.99, 6.48, 4.81], [0.84, 4.42, 3.8], [9.38, 0.72, 4.45], [9.61, 10.6, 1.7], [10.34, 4.38, 1.49], [5.59, 1.97, 7.5], [7.73, 3.87, 7.1], [1.03, 8.65, 1.92], [3.66, 0.03, 7.32], [10.06, 7.98, 9.21], [3.5, 1.79, 9.71], [9.02, 3.95, 4.22], [4.03, 7.99, 2.58], [4.31, 1.04, 1.35], [2.47, 10.48, 3.09], [2.74, 4.58, 9.84], [4.8, 8.5, 7.55], [9.55, 4.79, 9.47], [9.12, 10.47, 9.83], [6.98, 2.29, 4.94], [8.17, 0.81, 7.25], [1.56, 0.27, 0.59], [6.69, 0.4, 3.05], [0.66, 3.13, 9.08], [5.39, 4.14, 9.06], [6.2, 6.19, 7.31], [8.76, 8.98, 5.61], [0.09, 1.9, 2.65], [10.24, 1.86, 0.04], [1.33, 0.51, 8.92], [7.3, 0.33, 0.54], [2.34, 5.28, 5.78], [3.74, 9.37, 5.11], [0.52, 9.39, 5.09], [7.89, 6.51, 4.59], [0.6, 6.07, 8.18], [2.04, 7.36, 4.14], [2.87, 2.64, 7.24], [8.77, 6.5, 7.25], [10.95, 1.56, 6.78], [3.56, 3.71, 3.11], [1.71, 7.31, 10.12], [10.67, 6.58, 5.22], [6.37, 8.81, 3.85], [6.16, 10.52, 6.0]]}}, "density": {"method": "The volume that VASP's r²SCAN gave after the learned potential's quench.", "known_error": "Against 31 measured amorphous metals it was 3% high on average, and its root-mean-square error in a change was 9%.", "g_per_cm3": 14.8}, "resistivity": {"method": "Calculated by the Kubo–Greenwood formula, in r²SCAN without spin, by our plane-wave PAW DFT code, at 500 eV on a shifted 3×3×3 mesh. The formula's delta function is broadened to a half-width of 0.1 eV at 1/e of its height. The conductivity is averaged over the axes. The structure is VASP's relaxed one, with no thermal motion, so the temperature enters only by the Fermi function. Spin–orbit coupling, localisation beyond the cell, and a real sample's impurities, voids and surfaces are left out.", "known_error": "It narrowly missed our bar on 93 measured amorphous metals with under 40% of Mn, Fe and Co. It was about 10% low on average, and the root-mean-square error of the logarithm was 26% (32% among films), against 53% for one constant. By a split made afterwards, the 71 that are based on transition metals give 21% against 28%, with 83% of clearly different pairs in the right order, where our bar is 85%. All ten that measure over 300 µΩ cm came out at 0.4 to 0.7 of that. Only one of the 93 held nitrogen, and none was a boride or phosphide of an early transition metal.", "cautions": ["Some of these results are doubtful; see the notes after them."], "at_300_k_microohm_cm": 180.0, "at_other_broadenings_microohm_cm": {"0.05 eV": 196.0, "0.2 eV": 171.0, "0.4 eV": 159.0}, "notes_on_the_results": {"cautions": ["In this cell, the program found no broadening at which the conductivity is level at 300 K.", "Among the checked alloys that were calculated at 100 to 200 µΩ cm, one constant did as well as this method (22%), so a small difference from another such alloy may not be real."]}}, "density_of_states": {"method": "Our sums over the same levels, in r²SCAN without spin, by our plane-wave PAW DFT code, each broadened by exp(−x²/s²) with s = 0.15 eV, and counting both spins.", "known_error": "It wasn't checked against measurements. A measured Sommerfeld coefficient is larger than the bare one, by the electrons' coupling to vibrations and spins.", "at_the_fermi_level_per_ev_and_atom": 0.43}, "run_times": ["r²SCAN ground state and Kubo–Greenwood sums in our DFT code (98 atoms): 148 s on 16 vCPUs (AMD EPYC)."]}